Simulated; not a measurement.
{"formula": "CH6Br3CaN3", "space_group": "Pnma", "property": "electric field gradients and quadrupole couplings", "method": {"name": "r²SCAN+rVV10", "program": "dft", "known_error": "In our tests on 74 crystals, 83 quadrupole couplings of various elements lay typically 10% from the measured ones, and within 25% four times in five, though small ones can be far off."}, "notes": ["The gradients are for atoms at rest. Vzz is the tensor's principal value of largest size. A coupling is the size of eQVzz/h, for the isotope's tabulated quadrupole moment Q (Stone, IAEA, INDC(NDS)-0833, 2021). A site's number counts its element's sites in the structure's order.", "Our tests had no ²H, and no ¹⁴N in a molecule. Where water or a CH₃, NH₃ or NH₄ group turns, a measured coupling is an average, and can be far smaller.", "The remaining notes are on the crystal's structure and ground state.", "The gap in r²SCAN+rVV10 is typically 20 to 30% too narrow, by our tests."], "caution": "Some of these results are doubtful; see the notes after them.", "structure": {"cell": {"a": 7.224, "b": 8.222, "c": 16.093}, "sites": [["Ca", "4c", 0.1141, 0.25, 0.2509], ["C", "4c", 0.2537, 0.25, 0.5604], ["N", "4c", 0.1898, 0.25, 0.6381], ["N", "8d", 0.2863, 0.1099, 0.5219], ["H", "8d", 0.1826, 0.1459, 0.6713], ["H", "8d", 0.2499, 0.0037, 0.5492], ["H", "8d", 0.184, 0.6066, 0.9604], ["Br", "4c", 0.3634, 0.25, 0.1087], ["Br", "8d", 0.1342, 0.5107, 0.8157]], "relaxed_in": "r²SCAN+rVV10", "starting_structure": "a calculated one from the Alexandria database"}, "values": {"sites": {"Ca": {"Vzz_1e21_V_per_m2": 0.99, "asymmetry": 0.83, "isotope": "43Ca", "quadrupole_coupling_size_MHz": 0.979, "highest_NQR_line_MHz": 0.194}, "C": {"Vzz_1e21_V_per_m2": 2.75, "asymmetry": 0.02}, "N1": {"Vzz_1e21_V_per_m2": -8.88, "asymmetry": 0.28, "isotope": "14N", "quadrupole_coupling_size_MHz": 4.39, "highest_NQR_line_MHz": 3.6}, "N2": {"Vzz_1e21_V_per_m2": -8.57, "asymmetry": 0.31, "isotope": "14N", "quadrupole_coupling_size_MHz": 4.24, "highest_NQR_line_MHz": 3.51}, "H1": {"Vzz_1e21_V_per_m2": 3.59, "asymmetry": 0.19, "isotope": "2H", "quadrupole_coupling_size_MHz": 0.248, "highest_NQR_line_MHz": 0.198}, "H2": {"Vzz_1e21_V_per_m2": 3.45, "asymmetry": 0.2, "isotope": "2H", "quadrupole_coupling_size_MHz": 0.238, "highest_NQR_line_MHz": 0.191}, "H3": {"Vzz_1e21_V_per_m2": 3.46, "asymmetry": 0.19, "isotope": "2H", "quadrupole_coupling_size_MHz": 0.239, "highest_NQR_line_MHz": 0.191}, "Br1": {"Vzz_1e21_V_per_m2": 2.59, "asymmetry": 1.0, "isotope": "79Br", "quadrupole_coupling_size_MHz": 19.3, "highest_NQR_line_MHz": 11.1}, "Br2": {"Vzz_1e21_V_per_m2": -1.66, "asymmetry": 0.83, "Vzz_axis": "towards a neighbouring H", "isotope": "79Br", "quadrupole_coupling_size_MHz": 12.4, "highest_NQR_line_MHz": 6.88}}}, "ground_state": {"method": "r²SCAN+rVV10", "program": "dft", "energy_above_hull_meV_per_atom": 24, "magnetic_order": "none"}, "notes_on_the_results": {"notes": ["By Löwdin's projections, Br1's p orbital along the axis of Vzz holds 1.83 electrons, and the two across it 1.87 each on average; Br2's p orbital along the axis of Vzz holds 1.87 electrons, and the two across it 1.85 each on average. These counts move charge from anions to cations, so they compare only between sites with like neighbours, and to about 0.03 electron. In our tests an imbalance of under 0.2 electron followed the gradient poorly.", "Where the asymmetry is near 1, Vzz's sign and axis say little.", "The remaining notes are on the crystal's structure and ground state.", "The crystal's relaxation moved far from the starting structure."]}, "run_times": {"this_property": ["r²SCAN+rVV10 single point with electric field gradients (56 atoms, 48 k-points): 17 s on 16 vCPUs (Intel Xeon).", "r²SCAN+rVV10 single point (56 atoms, 48 k-points): 25 s on 16 vCPUs (Intel Xeon).", "Together these used 11 vCPU-minutes."]}}